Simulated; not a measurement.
{"formula": "MgCd3Se4", "space_group": "P-43m", "property": "point defect", "of": {"defect": "interstitial Cd"}, "method": {"name": "HSE06 supercell at one k-point, with the atoms held where r²SCAN+rVV10 left them after a search in PBEsol, and corrected for its size", "program": "VASP 6.6.1, with our DFT code for the band gap and the permittivities, and pydefect 0.10.1 for the correction", "known_error": "This sort of defect wasn't checked systematically, but donors' levels deeper than 0.1 eV were 0.3 eV from measured ones on average, and anion vacancies' 0.5 eV."}, "notes": ["Charges from +2 to 0 were calculated, in a supercell of 48 atoms whose images lie 10.5 Å apart. There, at one mean-value k-point, away from Γ, VASP relaxed seven defect structures with PBEsol, and then, with r²SCAN+rVV10, the best at each charge that the defect held. A relaxation stops, often at its first step in the second functional, once it is predicted to gain under 4 meV more in the first or 8 meV in the second, and that gain is counted. One that runs out of steps may have up to 50 meV left. The size correction (after Kumagai and Oba) uses a static permittivity of 8.8.", "Only its likeliest places were calculated, so a lower one may have been missed. Only the nearest neighbours are listed, so longer bonds may be left out.", "A shallow level's depth isn't the hybrid's own, since the model takes its mass and permittivity from the study in r²SCAN.", "The remaining notes are on the crystal's structure and ground state.", "The gap in r²SCAN+rVV10 is typically 20 to 30% too narrow, by our tests."], "caution": "Some of these results are doubtful; see the notes after them.", "values": {"host_band_gap_eV": 2.04, "stable_charges": [2, 1, 0], "further_charges_may_be_stable": true, "transition_levels": [{"charges": "+2/+1", "above_valence_band_eV": 1.94, "below_conduction_band_eV": 0.1, "kind": "shallow donor"}, {"charges": "+1/0", "above_valence_band_eV": 2.01, "below_conduction_band_eV": 0.03, "kind": "shallow donor"}]}, "structure": {"cell": {"a": 6.057}, "sites": [["Mg", "1a", 0, 0, 0], ["Cd", "3c", 0, 0.5, 0.5], ["Se", "4e", 0.2446, 0.2446, 0.2446]], "relaxed_in": "r²SCAN+rVV10", "starting_structure": "a calculated one from the Open Quantum Materials Database"}, "ground_state": {"method": "r²SCAN+rVV10", "program": "our DFT code", "energy_above_hull_meV_per_atom": 8, "magnetic_order": "none"}, "notes_on_the_results": {"notes": ["VASP then ran HSE06 on three of the defect's structures and on the perfect cell, with the atoms held. Those are the states that were stable in r²SCAN or might become so, and the hybrid hasn't tested any other charge. The valence-band top is the perfect cell's highest level, moved by r²SCAN's step from its k-point to the true top, and the gap of 2.0 eV is HSE06's by our DFT code.", "As the Fermi level rises through the gap, the defect's charge goes from +2 to +1, then 0. (+2/+1) is shallow: no deeper state of its electron was found, and a hydrogen-like model with a calculated band mass of 0.15 free-electron masses binds it by roughly 0.1 eV. (+1/0) is shallow: no deeper state of its electron was found, and a hydrogen-like model with a calculated band mass of 0.15 free-electron masses binds it by roughly 0.025 eV. No negative state was found to be stable in the gap.", "Counting from the valence-band top, the study from r²SCAN+rVV10's energies, in the same gap, has (+2/+1) shallow, about 0.1 eV from the conduction-band bottom by a hydrogen-like model; (+1/0) shallow, about 0.025 eV from the conduction-band bottom by a hydrogen-like model.", "At a charge of +2, it has 4 Se at 2.64 Å, 4 Cd at 3.19 Å and 2 Mg at 3.20 Å.", "No run was made at a negative charge, since the search stops where PBEsol shows no level of the defect's own for more electrons, so such a state isn't ruled out."]}, "run_times": {"this_property": ["Our DFT code, r²SCAN single point, 2 runs (8 atoms): 5 s (54 k-points) and 8 s (256 k-points) on 4 vCPUs.", "Our DFT code, r²SCAN single point with band energies, 3 runs (8 atoms): from 3 s (54 k-points, bands at 2 k-points) to 10 s (5×5×5 k-mesh, bands at 4 k-points) on 4 vCPUs, summing to 23 s.", "Our DFT code, HSE06 single point (8 atoms, 54 k-points): 14 s on 16 vCPUs (AMD EPYC).", "Our DFT code, r²SCAN DFPT Γ-point phonons, permittivity and Born charges with their ground state (8 atoms, 5×5×5 k-mesh, further k-points of its own for the field's response): 40 s on 16 vCPUs (AMD EPYC).", "pydefect, finite-size charge corrections, 9 runs: 2 to 3 s each on 4 vCPUs (AMD EPYC), summing to 23 s.", "Its runs, timed or not, include those on the perfect crystal, and the semilocal search for the defect's structures."]}}